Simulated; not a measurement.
{"formula": "CoMoF6", "space_group": "R-3", "property": "magnetic ground state among collinear orders", "method": {"name": "r²SCAN+U (U = 2.3 eV on Co and 2.7 eV on Mo)", "program": "dft", "known_error": "On oxides and halides with a U in our tests, it told rightly whether a magnet has a net moment or is an antiferromagnet in 158 of 184, missed measured ordered moments by 0.3 μB on average, and gave an order to 10 of 11 that really have none. Its competing phases and elements may have used one too. Put on one zero, their energies agreed within 0.13 meV per atom in nine of ten, but about one magnetic run in fifty ended in another state."}, "notes": ["The moments are spins alone, and a site's is that within a sphere whose radius is about 0.4 of its atom's shortest bond. That holds only a third to three quarters of a 4d or 5d ion's spin.", "The gap in r²SCAN+U may be too narrow, but a U on Mo or W can also open a gap in a crystal that is really a metal."], "caution": "Some of these results are doubtful; see the notes after them.", "structure": {"cell": {"a": 5.131, "c": 14.027}, "sites": [["Co", "3a", 0, 0, 0], ["Mo", "3b", 0, 0, 0.5], ["F", "18f", 0.0103, 0.3758, 0.2501]], "relaxed_in": "r²SCAN+U (U = 2.3 eV on Co and 2.7 eV on Mo)", "starting_structure": "a guess, made by putting other elements into another crystal's structure, and relaxing or resizing it with learned potentials"}, "values": {"magnetic_order": "ferrimagnetic", "kind_of_order_is_decided_in_this_method": false, "net_moment_μB_per_formula_unit": 1.0, "magnetisation_T": 0.11, "site_moments_μB": {"Co": 2.65, "Mo": -1.12}, "list_of_orders": [{"order": "the ground state's order (spins opposed in all of the Co–Mo pairs at 3.77 Å, none of the Co–Co pairs at 5.13 Å and none of the Mo–Mo pairs at 5.13 Å)", "energy_meV_per_magnetic_atom": -22}, {"order": "spins opposed in 2/3 of the Co–Mo pairs at 3.77 Å, 2/3 of the Co–Co pairs at 5.13 Å and 2/3 of the Mo–Mo pairs at 5.13 Å", "energy_meV_per_magnetic_atom": -14.5}, {"order": "spins opposed in half of the Co–Mo pairs at 3.77 Å, 2/3 of the Co–Co pairs at 5.13 Å and 2/3 of the Mo–Mo pairs at 5.13 Å", "energy_meV_per_magnetic_atom": -11.1}, {"order": "parallel spins", "energy_meV_per_magnetic_atom": 0}]}, "ground_state": {"method": "r²SCAN+U", "program": "dft", "energy_above_hull_meV_per_atom": 0}, "notes_on_the_results": {"notes": ["By their coarse meshes of k-points, the list's energies can be several meV off.", "The magnetic order is undecided, since a last start reached a state below the one that is given, and no other orders were tried there. Spins are opposed in all of the Co–Mo pairs at 3.77 Å and in none of the Co–Co pairs at 5.13 Å. The pairs that F bridges at over 140° are Co–F–Mo at 3.77 Å (141°), all opposed.", "This is the lowest state, but for one that is told of below, found from 11 collinear starts. The list's distances and energies, per Co or Mo atom, are from rougher runs with fewer k-points, on the structure relaxed from parallel spins. With the full k-points, and relaxed only where that promised a gain, this state lies 22 meV per Co or Mo atom below parallel spins. Relaxing this order promised next to no gain, so its structure is the one to which the parallel start relaxed. The list leaves out further states, from −11.0 up.", "Relaxed from bonds that are long and short in turn from ion to ion, which the starting structure's symmetry forbids, the crystal reaches a state with opposed spins that lies 6.7 meV per Co or Mo atom below the state that is given, with a gap of about 1.7 eV. That shifts atoms by up to 0.05 Å, and the gain includes any tilts or other moves that come with it. So it would distort, and the values are the undistorted crystal's.", "The electrons with a U may settle in several states, and this is the lowest that a search found in this cell."]}}